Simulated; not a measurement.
{"formula": "FeSb2O4", "space_group": "P4_2/mbc", "property": "the electronic and static permittivities, Born charges and optical vibrations at Γ", "method": {"name": "the dielectric response, starting from the crystal as relaxed in r²SCANh", "program": "our DFT code", "run_in": "r²SCAN+U, with HSE06's ε∞", "as_run": ["A magnet's response isn't set up here in r²SCANh, and r²SCAN gave no gap of 0.3 eV or more, so the crystal was relaxed again in r²SCAN+U, with a U of 2.5 eV on Fe. Its cell is then 1.5% larger, and its gap on the k-mesh is 1.60 eV."], "in_general": "Perturbation theory gives the electronic permittivity and, except in most magnets, the Born charges. Where it can't take the ground state's functional, another stands in. Harmonic vibrations give the ions' part. Against measurements, r²SCAN's electronic permittivity was typically 5% off (HSE06's 2%), at worst 31% high or 66% low, and the top frequency 3%. Across 120 crystals, r²SCAN's static permittivity was typically 4% off below 20, and 21% above. Our DFT code gives the electrons' response and force constants. A repeat uses VASP. Our own scripts take slopes where runs give only forces or Berry phases, impose symmetry and sum rules, find the modes, and apply Gonze and Lee's formulas."}, "caution": "Some of these results are doubtful; see the notes after them.", "values": {"electronic_permittivity": "4.35 (in HSE06, on the structure from r²SCAN+U)", "static_permittivity": null, "refractive_index": "2.086 (in HSE06, on the structure from r²SCAN+U)", "birefringence": "0.071 (in HSE06, on the structure from r²SCAN+U)", "lowest_optical_vibration_at_Γ_in_cm⁻¹": "-77 (in r²SCAN+U)", "highest_vibration_at_Γ_without_the_longitudinal_shift_in_cm⁻¹": "731 (in r²SCAN+U)", "highest_vibration_at_Γ_with_the_longitudinal_shift_in_cm⁻¹": 731}, "structure": {"cell": {"a": 8.658, "c": 5.876}, "sites": [["Fe", "4d", 0, 0.5, 0.25], ["Sb", "8h", 0.1659, 0.1763, 0], ["O", "8g", 0.1792, 0.6792, 0.25], ["O", "8h", 0.1391, 0.3985, 0]], "relaxed_in": "r²SCANh", "starting_structure": "a measured one from the Crystallography Open Database"}, "notes_on_the_results": {"notes": ["A magnet's response isn't set up here in r²SCANh, and r²SCAN gave no gap of 0.3 eV or more, so the crystal was relaxed again in r²SCAN+U, with a U of 2.5 eV on Fe. Its cell is then 1.5% larger, and its gap on the k-mesh is 1.60 eV.", "Our DFT code calculated the vibrations at Γ and the Born charges in r²SCAN+U, from the forces and the Berry phases with atoms moved, for the relaxed crystal, in its magnetic order. Perturbation theory here doesn't take that functional with spin, so the electronic permittivity is HSE06's, on the same structure. The field's k-mesh was a little too coarse. So the response is corrected by half of the change that PBEsol+U shows from that mesh to a converged one, since HSE06's electronic permittivity changed by about that share in our tests. Uncorrected, its mean is 4.27. In our tests HSE06's electronic permittivity was 5% below the measured one in MnO, and 7 to 25% below PBEsol+U's in four oxides.", "Electronic permittivity ε∞, with the ions held: 4.25 in the plane of a and b and 4.55 along c, with a mean of 4.35. Well below the gap and above the vibrations, the mean gives a refractive index of 2.086, and the birefringence is 0.071, with the higher index for a field along c.", "Born charges in e, as means over directions: Fe +2.40 (principal values +2.19, +2.38 and +2.63), Sb +3.06 (principal values +2.20, +3.47 and +3.50), O1 −2.14 (principal values −3.54, −1.90 and −0.97), O2 −2.12 (principal values −3.20, −1.79 and −1.37).", "The static permittivity is too unsure to count as a result. A vibration at Γ is imaginary, at 77i cm⁻¹, so in r²SCAN+U the crystal would distort, unless zero-point motion or heat holds it. The ions' response holds only at a minimum. Moving the atoms along the vibration at 77i cm⁻¹ would lower the space group to C2/c or P2_1/c, or further, depending on how its components are combined. As calculated, the static permittivity would be 8.55 in the plane of a and b and 11.9 along c, with a mean of 9.65.", "Optical vibrations at Γ, without the longitudinal shift, run from 77i to 731 cm⁻¹, and number 81. The lowest one's kinetic energy is 93% O, and the highest one's 93% O. With the field that a long polar wave brings, the polar vibrations reach 713 cm⁻¹ at most, so the highest frequency is still the 731 of one that isn't polar.", "By site, the lowest vibration's kinetic energy is 58% O2 and 36% O1.", "For comparison, the crystal was relaxed again and calculated wholly in PBEsol, with a U of 3.5 eV on Fe. Its volume there is 1.9% smaller. That gives a mean electronic permittivity of 5.25 and no firm static one, with the lowest vibration at 59i cm⁻¹."], "on_the_method": {"caveats": ["The static permittivity is too unsure to count as a result. A vibration at Γ is imaginary, at 77i cm⁻¹, so in r²SCAN+U the crystal would distort, unless zero-point motion or heat holds it.", "Our DFT code calculated the vibrations at Γ and the Born charges in r²SCAN+U, from the forces and the Berry phases with atoms moved, for the relaxed crystal, in its magnetic order. Perturbation theory here doesn't take that functional with spin, so the electronic permittivity is HSE06's, on the same structure. The field's k-mesh was a little too coarse. So the response is corrected by half of the change that PBEsol+U shows from that mesh to a converged one, since HSE06's electronic permittivity changed by about that share in our tests. Uncorrected, its mean is 4.27. In our tests HSE06's electronic permittivity was 5% below the measured one in MnO, and 7 to 25% below PBEsol+U's in four oxides."]}}, "run_times": {"this_calculation": ["Our DFT code, r²SCAN single point (28 atoms, 24 k-points, spin-polarised): 21 s on 4 vCPUs (AMD EPYC).", "Our DFT code, r²SCAN single point, 2 runs (28 atoms, spin-polarised): 19 s (128 k-points) and 34 s (90 k-points) on 16 vCPUs.", "Our DFT code, r²SCAN relaxation (28 atoms, 54 k-points, spin-polarised, 6 steps): 76 s on 16 vCPUs (Intel Xeon).", "Our DFT code, r²SCAN+U single point, 2 runs (28 atoms, 24 k-points, spin-polarised): 21 to 24 s each on 4 vCPUs (AMD EPYC).", "Our DFT code, r²SCAN+U single point (28 atoms, 90 k-points, spin-polarised): 44 s on 16 vCPUs (Intel Xeon).", "Our DFT code, r²SCAN+U search for the lowest filling of the orbitals (28 atoms, 8 k-points, spin-polarised, light settings): 4.8 min on 4 vCPUs (AMD EPYC).", "Our DFT code, r²SCAN+U relaxation (28 atoms, 24 k-points, spin-polarised, 7 steps): 26 s on 16 vCPUs (AMD EPYC).", "Our DFT code, r²SCAN+U single point with band energies, 2 runs (28 atoms, 90 k-points, spin-polarised): 40 s (bands at 5 k-points) and 95 s (bands at 58 k-points) on 16 vCPUs (Intel Xeon).", "Our DFT code, r²SCAN+U finite-difference Γ-point phonons with their ground state (28 atoms, 45 k-points, spin-polarised): 47 min on 16 vCPUs (Intel Xeon).", "Our DFT code, r²SCAN+U single point with Berry-phase polarisation, 14 runs (28 atoms, 80 k-points, spin-polarised): 2.2 to 7.8 min each on 16 vCPUs, summing to 70 min.", "Our DFT code, HSE06 single point (28 atoms, 8 k-points, spin-polarised): 7.5 min on 16 vCPUs (Intel Xeon).", "Our DFT code, HSE06 DFPT permittivity and Born charges with their ground state (28 atoms, 8 k-points, spin-polarised): 20 min on 32 vCPUs (AMD EPYC).", "Our DFT code, PBEsol+U single point, 4 runs (28 atoms, spin-polarised): from 16 s (24 k-points) to 42 s (90 k-points) on 4 vCPUs (AMD EPYC), summing to 2.0 min.", "Our DFT code, PBEsol+U search for the lowest filling of the orbitals (28 atoms, 8 k-points, spin-polarised, light settings): 38 s on 4 vCPUs (AMD EPYC).", "Our DFT code, PBEsol+U single point with band energies, 4 runs (28 atoms, 90 k-points, spin-polarised): from 31 s (bands at 5 k-points) to 74 s (bands at 58 k-points) on 16 vCPUs, summing to 3.5 min.", "Our DFT code, PBEsol+U DFPT permittivity and Born charges with their ground state, 2 runs (28 atoms, spin-polarised): 2.3 min (8 k-points) and 3.9 min (45 k-points, 96-point k-mesh for the field's response in a reduced basis) on 16 vCPUs.", "Our DFT code, PBEsol+U relaxation (28 atoms, 24 k-points, spin-polarised, 6 steps): 16 s on 16 vCPUs (AMD EPYC).", "Our DFT code, PBEsol+U DFPT Γ-point phonons, permittivity and Born charges with their ground state (28 atoms, 54 k-points, 96-point k-mesh for the field's response in a reduced basis, spin-polarised): 77 min on 16 vCPUs (Intel Xeon).", "Together these used 69 vCPU-hours."]}}